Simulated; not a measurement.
{"formula": "La2IrGa2", "space_group": "C2/m", "property": "relaxed structure and formation energy", "method": {"name": "r²SCAN", "program": "dft", "known_error": "On alloys and other crystals with few anions or none in our tests, it missed measured formation enthalpies by 0.05 eV per atom and volumes by 1.5% on average. Its competing phases and elements may have used any of our builds. Put on one zero, their energies agreed within 0.13 meV per atom in nine of ten, but about one magnetic run in fifty ended in another state."}, "notes": ["A learned potential took the relaxation's first steps, and DFT finished it. No distortion of lower symmetry was looked for, except any that an order of spins or orbitals brings, so the crystal may be unstable against one.", "The values with spin–orbit coupling rest on a further run, with no atom moved. All the others leave it out.", "The hull is built from a list of measured and predicted phases of these elements, in the same method. Most of those were relaxed by a learned potential and then loosely by DFT, which in a few left the potential's cell as it was.", "In our tests the cohesive energies of 22 transition metals missed by 0.4 eV per atom on average, and a compound carries its elements' errors in proportion.", "The states at the Fermi level are averaged over about 0.1 eV.", "A label such as La1 counts that element's sites, in the structure's order.", "The formation energy is relative to double hcp La, fcc Ir and α-Ga.", "Our list of phases has no other structure of this formula, so none was compared."], "values": {"formation_energy_eV_per_atom": -0.776, "energy_above_hull_meV_per_atom": 48, "cohesive_energy_eV_per_atom": 4.91, "band_gap_eV": 0.0, "states_at_fermi_level_per_eV_per_atom": 0.8, "unenhanced_sommerfeld_coefficient_mJ_per_K2_per_mol_of_atoms": 1.88, "density_g_per_cm3": 8.41, "volume_Å3_per_atom": 24.07, "magnetic_order": "none", "formation_energy_with_spin_orbit_eV_per_atom": -0.775, "band_gap_with_spin_orbit_eV": 0.0, "states_at_fermi_level_with_spin_orbit_per_eV_per_atom": 0.79, "dimensions_of_bonding": 3, "is_polar": false, "nearest_neighbours_Å": {"Ir–Ga": 2.56, "La–Ir": 3.05}, "neighbours": {"La1": "3 Ir (1 at 3.13 and 2 at 3.28 Å), 7 Ga at 3.19 to 3.48 Å and 4 La (1 at 3.51, 1 at 3.79 and 2 at 3.93 Å) [1 more Ir at 3.79 Å]", "La2": "2 Ir at 3.05 Å, 6 Ga (2 at 3.15, 1 at 3.24 and 3 at 3.31 Å) and 6 La at 3.79 to 4.04 Å", "Ir": "4 Ga (2 at 2.56, 1 at 2.61 and 1 at 2.65 Å) and 5 La (2 at 3.05, 1 at 3.13 and 2 at 3.28 Å)", "Ga1": "3 Ir (2 at 2.56 and 1 at 2.61 Å), 2 Ga at 3.10 Å and 6 La at 3.24 to 3.48 Å", "Ga2": "1 Ir at 2.65 Å, 1 Ga at 2.68 Å (Ir–Ga–Ga 111°) and 7 La (2 at 3.15, 2 at 3.19 and 3 at 3.31 Å)"}, "lowest_mixture_of_other_formulas": [{"formula": "La3Ir2Ga2", "space_group": "Pbcm", "share_of_atoms": 0.7, "formation_energy_eV_per_atom": -0.826, "structure_is_from": "Alexandria"}, {"formula": "LaGa2", "space_group": "P6/mmm", "share_of_atoms": 0.3, "formation_energy_eV_per_atom": -0.819, "structure_is_from": "the Materials Project"}], "energy_above_that_mixture_meV_per_atom": 48}, "structure": {"cell": {"a": 11.197, "b": 4.333, "c": 10.862, "beta": 114.01}, "sites": [["La", "4i", -0.0041, 0, 0.3366], ["La", "4i", 0.1894, 0, 0.1206], ["Ir", "4i", 0.2879, 0, 0.6738], ["Ga", "4i", 0.3171, 0, 0.4475], ["Ga", "4i", 0.483, 0, 0.1154]], "relaxed_in": "r²SCAN", "before_relaxation": {"source": "a calculated one from the Alexandria database", "space_group": "C2/m", "cell": {"a": 11.332, "b": 4.239, "c": 11.039, "beta": 113.71}, "sites": [["La", "4i", 0.0001, 0, 0.3381], ["La", "4i", 0.1906, 0, 0.1221], ["Ir", "4i", 0.2943, 0, 0.6767], ["Ga", "4i", 0.3222, 0, 0.4473], ["Ga", "4i", 0.4778, 0, 0.1129]]}}, "notes_on_the_results": {"notes": ["The relaxed crystal is itself among the listed phases, one from Alexandria.", "No lower state came from starting with parallel or opposed spins."]}, "run_times": {"relaxation_and_ground_state": ["The learned potential PET-MAD, first guess at the structure, which DFT may not use (10 atoms): 10 s on 4 vCPUs (AMD EPYC).", "r²SCAN single point, 4 runs (10 atoms): from 14 s (162 k-points, light settings) to 22 s (48 k-points, spin-polarised) on 4 vCPUs (AMD EPYC), summing to 68 s.", "r²SCAN single point, 16 runs: from 6 s (10 atoms, 128 k-points, spin-polarised, light settings) to 46 s (20 atoms, 96 k-points, spin-polarised, light settings) on 16 vCPUs (AMD EPYC), summing to 4.1 min.", "r²SCAN relaxation (10 atoms, 180 k-points, 8 steps): 17 s on 16 vCPUs (AMD EPYC).", "r²SCAN single point with band energies (10 atoms, 200 k-points, bands at 264 k-points): 26 s on 16 vCPUs (AMD EPYC).", "r²SCAN single point with density of states (10 atoms, 100 k-points, 800-point k-mesh for the density of states): 15 s on 16 vCPUs (AMD EPYC).", "r²SCAN+SOC single point with density of states (10 atoms, 100 k-points, 800-point k-mesh for the density of states): 57 s on 16 vCPUs (AMD EPYC).", "Together these used 1.7 vCPU-hours."]}}